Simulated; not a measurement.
{"material": "amorphous SiO₂/largely crystalline HfO₂ with an oxide layer of 50% Ga and 50% In", "family": "dipole layers between amorphous silica and largely crystalline hafnia", "design": {"dopant": "Ga", "codopant": "In", "share": 50}, "added_cations_1e14_per_cm2": {"Ga": 3.63, "In": 3.63}, "method": "Learned potentials made this structure. NEP89 quenched the two films, and PET-MAD relaxed them, and then, with every mass set to 25 u, melted the middle of the stack at 5000 K, held it at 3200 K for 4.5 ps, cooled it to 1400 K in 9 ps and then to 100 K, and relaxed it. r²SCAN at 500 eV (PAW, Γ point, dipole correction) then relaxed it for up to 12 steps, towards 0.12 eV/Å. Atoms tagged 0 stayed where the potentials put them, and those tagged 2 moved as one body. The undoped stacks' and crystalline oxides' values were calculated beforehand in the DFT code, with the same PAW files. A threshold shift is the vacuum step of a blank, which is the same stack with a layer of HfO₂, less this stack's.", "check_against_measurements": "This method missed its check: for six elements, differences between mean shifts were 0.32 V off, where 0.25 was allowed and predicting no change gives 0.44. That supports a large change's direction, and not its size. The other quantities are unchecked. No measured shift was compared for Ga. No measured shift was compared for In.", "limits": "There is no silicon channel, gate metal or fixed charge, and the layer was put at the interface by hand. The potentials have no explicit long-range electrostatics. PET-MAD's energies favour large dipoles more than r²SCAN's do, so it probably exaggerates differences between layers. The slab's free faces can set its gap. The melt's height is fixed by an assumed volume for each oxide, which the added thickness mostly repeats.", "note": "This is one small glass. Its step scatters from glass to glass by 0.6 to 1.2 V, depending on the layer, so only the mean of many is a prediction. A state's shares are as the DFT code divides it among the atoms, and another division would give other shares.", "zero_of_the_shifts": "The blank only adds HfO₂ to HfO₂, which should shift nothing, yet its vacuum step lies 0.26 ± 0.05 V from that of the stack with no layer, for an unknown cause. So the zero of these shifts is unsure by about that much, and those from the blank were mostly more negative than the measured ones. This layer's mean shift is negative from the blank and positive from the stack with no layer, so the calculation doesn't show which way it moves a threshold.", "threshold_shift_of_all_cells_V": {"mean": -0.091, "standard_error": 0.069, "cells": 128, "mean_from_the_stack_with_no_layer": 0.173}, "r2SCAN": {"vacuum_step_hafnia_less_silica_eV": -1.963, "slab_gap_eV": 3.03, "highest_filled_state_shares": {"O": 0.94, "Si": 0.04, "Hf": 0.0, "Ga": 0.0, "In": 0.02}, "lowest_empty_state_shares": {"O": 0.52, "Si": 0.03, "Hf": 0.06, "Ga": 0.16, "In": 0.24}, "threshold_shift_V": 0.345, "largest_force_left_eV_per_angstrom": 0.412, "dopants": {"Ga": {"effective_coordination_number": 3.87, "oxygen_bond_angstrom": 1.869, "share_of_its_oxygens_on_Si": 0.4, "share_of_its_oxygens_on_Hf": 0.53}, "In": {"effective_coordination_number": 4.16, "oxygen_bond_angstrom": 2.107, "share_of_its_oxygens_on_Si": 0.62, "share_of_its_oxygens_on_Hf": 0.31}}, "Si_O_Si_bridges": 41, "oxygens_on_one_Si": 14, "O_O_bonds": 0}, "structure_from_the_learned_potentials": {"cell_angstrom": [10.5, 10.5, 29.0], "elements": "O O O O O O Si Si O Si Si O Si Si O O O Si O O O O O Si O Si O O O O O O Si O O Si Si Si O Si O O O O Si O O O Si O O Si Si Si O Si O O O Si O Si O O O Si O O O Si O O O Hf O Hf O O Hf O O O O O Hf Hf O O O O O O Hf O Hf O O O O Hf O O O O O O Hf Hf Hf Hf O O Hf O O O Hf Hf O O O Hf O O O Hf Hf Hf O Hf O O O Hf Hf O O Hf O O O O O Hf Ga Ga O O O In Ga O O O O O In Ga O O O O In In", "tags": "01001011010111000000111110000110010111011001010100001110001000111111111121122112221212221211211211112221111212112222212221212222212112111211211111111111111111111111", "positions_angstrom": [[6.141, 8.973, 7.55], [10.164, 2.365, 11.989], [9.391, 1.949, 9.31], [10.166, 5.298, 6.504], [2.734, 6.149, 15.486], [6.963, 2.756, 8.662], [8.338, 3.196, 9.405], [8.031, 10.081, 14.874], [1.742, 6.793, 5.732], [4.295, 8.819, 10.774], [8.683, 5.002, 7.11], [8.944, 0.301, 11.286], [9.077, 3.547, 12.242], [3.185, 10.386, 14.958], [5.403, 3.307, 6.704], [3.148, 7.397, 7.908], [1.824, 9.548, 8.233], [3.17, 6.574, 6.504], [3.683, 3.306, 8.682], [4.172, 9.455, 9.299], [5.3, 9.793, 11.616], [4.527, 10.1, 14.067], [1.0, 7.715, 10.077], [3.269, 3.517, 10.276], [4.813, 7.354, 10.382], [0.199, 6.823, 6.254], [8.494, 9.266, 6.826], [4.538, 7.1, 5.775], [6.724, 8.22, 5.254], [1.117, 0.814, 10.742], [3.597, 2.256, 11.193], [7.877, 6.436, 6.888], [0.592, 8.653, 8.82], [1.765, 3.809, 13.308], [10.077, 9.801, 9.303], [8.625, 9.734, 10.106], [1.524, 7.777, 11.614], [5.688, 0.03, 12.999], [7.638, 0.006, 9.064], [6.369, 5.84, 12.877], [2.166, 0.827, 14.171], [3.407, 5.007, 6.755], [8.854, 4.558, 8.683], [10.081, 4.852, 12.25], [5.357, 8.448, 6.193], [7.844, 6.313, 13.39], [4.016, 9.436, 6.535], [6.252, 2.582, 15.348], [8.147, 7.855, 6.044], [7.968, 3.675, 6.424], [6.979, 1.038, 6.717], [7.304, 10.127, 7.537], [10.104, 1.302, 10.694], [5.198, 5.817, 10.182], [5.908, 1.654, 12.947], [4.506, 4.257, 7.671], [0.11, 7.644, 7.656], [5.345, 5.358, 8.584], [8.214, 8.342, 10.758], [3.329, 9.028, 7.983], [9.567, 7.525, 5.276], [6.842, 2.643, 7.052], [5.242, 6.85, 13.49], [8.771, 8.13, 17.776], [8.088, 3.541, 10.965], [6.547, 2.919, 13.779], [1.686, 3.96, 10.676], [2.907, 8.659, 11.631], [6.43, 5.704, 11.245], [1.227, 4.747, 12.043], [0.401, 8.35, 12.604], [5.888, 4.361, 13.45], [10.39, 3.554, 23.744], [3.336, 9.344, 18.11], [10.359, 7.792, 19.814], [10.388, 10.245, 22.218], [5.138, 9.126, 21.931], [6.884, 5.272, 20.097], [5.042, 6.569, 19.617], [5.137, 6.404, 21.732], [5.139, 3.875, 21.922], [6.886, 3.555, 23.741], [3.515, 2.472, 19.835], [8.638, 9.13, 21.926], [5.245, 1.183, 19.627], [6.888, 4.993, 22.212], [10.39, 6.361, 23.684], [10.386, 1.111, 23.695], [10.286, 2.542, 19.804], [1.637, 9.125, 21.927], [10.399, 5.29, 20.032], [1.628, 5.235, 18.071], [1.637, 7.652, 23.315], [3.376, 10.48, 20.0], [3.36, 3.897, 18.403], [8.639, 3.88, 21.929], [5.268, 2.57, 17.981], [3.391, 7.8, 19.537], [8.597, 5.257, 18.155], [6.606, 8.715, 17.562], [5.146, 1.154, 21.734], [8.638, 6.407, 21.729], [3.385, 8.801, 23.746], [7.027, 0.061, 20.062], [3.335, 5.271, 20.055], [1.61, 10.488, 18.153], [6.882, 3.99, 18.491], [1.638, 2.406, 23.32], [8.61, 6.681, 19.571], [5.137, 7.654, 23.318], [1.48, 7.975, 17.815], [9.336, 0.44, 17.796], [10.39, 4.991, 22.212], [3.388, 6.358, 23.687], [1.642, 6.402, 21.729], [10.386, 8.802, 23.742], [3.388, 10.239, 22.217], [10.421, 9.318, 18.432], [6.887, 6.361, 23.686], [6.888, 8.803, 23.744], [8.639, 1.159, 21.734], [1.684, 1.39, 19.649], [1.64, 3.872, 21.925], [7.084, 10.019, 16.178], [3.389, 3.552, 23.742], [3.389, 4.991, 22.212], [8.637, 7.657, 23.314], [5.14, 2.407, 23.316], [3.39, 1.11, 23.687], [8.616, 1.347, 19.591], [1.634, 1.152, 21.737], [6.743, 7.688, 19.38], [4.699, 7.889, 17.257], [6.888, 10.245, 22.219], [10.403, 3.968, 18.357], [10.342, 10.479, 20.104], [6.914, 2.578, 19.885], [8.638, 2.407, 23.321], [8.473, 2.759, 17.852], [1.646, 2.788, 18.228], [6.892, 1.112, 23.694], [10.49, 3.354, 16.284], [5.219, 10.128, 18.294], [1.598, 6.618, 19.555], [4.713, 2.192, 16.218], [9.352, 1.833, 16.419], [1.827, 6.237, 12.096], [3.45, 3.56, 16.318], [8.932, 8.708, 14.744], [2.019, 1.696, 12.345], [1.525, 7.445, 15.96], [5.147, 5.163, 18.16], [6.912, 7.105, 16.234], [3.758, 0.624, 16.321], [7.124, 9.95, 13.518], [10.43, 6.559, 15.749], [8.922, 7.883, 12.632], [8.744, 7.241, 15.919], [2.604, 9.002, 15.661], [4.054, 4.85, 10.759], [8.953, 0.904, 14.953], [8.151, 3.199, 13.526], [1.712, 4.246, 15.353], [4.78, 6.832, 15.436]]}, "structure_after_r2SCAN": {"cell_angstrom": [10.5, 10.5, 29.0], "elements": "O O O O O O Si Si O Si Si O Si Si O O O Si O O O O O Si O Si O O O O O O Si O O Si Si Si O Si O O O O Si O O O Si O O Si Si Si O Si O O O Si O Si O O O Si O O O Si O O O Hf O Hf O O Hf O O O O O Hf Hf O O O O O O Hf O Hf O O O O Hf O O O O O O Hf Hf Hf Hf O O Hf O O O Hf Hf O O O Hf O O O Hf Hf Hf O Hf O O O Hf Hf O O Hf O O O O O Hf Ga Ga O O O In Ga O O O O O In Ga O O O O In In", "tags": "01001011010111000000111110000110010111011001010100001110001000111111111121122112221212221211211211112221111212112222212221212222212112111211211111111111111111111111", "positions_angstrom": [[6.141, 8.973, 7.55], [10.251, 2.366, 11.89], [9.391, 1.949, 9.31], [10.166, 5.298, 6.504], [2.863, 6.045, 15.188], [6.963, 2.756, 8.662], [8.343, 3.194, 9.396], [8.104, 9.958, 14.621], [1.742, 6.793, 5.732], [4.361, 8.802, 10.736], [8.683, 5.002, 7.11], [8.995, 0.263, 11.277], [9.223, 3.587, 12.155], [3.207, 10.344, 14.718], [5.403, 3.307, 6.704], [3.148, 7.397, 7.908], [1.824, 9.548, 8.233], [3.17, 6.574, 6.504], [3.683, 3.306, 8.682], [4.172, 9.455, 9.299], [5.44, 9.785, 11.438], [4.53, 10.39, 13.759], [1.029, 7.742, 10.089], [3.375, 3.462, 10.276], [4.789, 7.302, 10.378], [0.199, 6.823, 6.254], [8.494, 9.266, 6.826], [4.538, 7.1, 5.775], [6.724, 8.22, 5.254], [1.154, 0.772, 10.646], [3.673, 2.182, 11.176], [7.877, 6.436, 6.888], [0.592, 8.653, 8.82], [1.865, 3.757, 13.136], [10.077, 9.801, 9.303], [8.627, 9.734, 10.075], [1.663, 7.758, 11.586], [5.807, 0.08, 12.783], [7.638, 0.006, 9.064], [6.502, 5.822, 12.824], [2.012, 0.665, 14.045], [3.407, 5.007, 6.755], [8.854, 4.558, 8.683], [10.221, 4.886, 12.098], [5.357, 8.448, 6.193], [8.038, 6.266, 13.341], [4.016, 9.436, 6.535], [6.452, 2.512, 15.176], [8.147, 7.855, 6.044], [7.968, 3.675, 6.424], [6.979, 1.038, 6.717], [7.304, 10.127, 7.537], [10.147, 1.266, 10.636], [5.269, 5.79, 10.185], [6.241, 1.666, 12.704], [4.506, 4.257, 7.671], [0.11, 7.644, 7.656], [5.345, 5.358, 8.584], [8.244, 8.297, 10.652], [3.329, 9.028, 7.983], [9.567, 7.525, 5.276], [6.842, 2.643, 7.052], [5.412, 6.769, 13.55], [8.836, 8.041, 17.608], [8.137, 3.559, 10.961], [6.79, 2.89, 13.63], [1.805, 3.96, 10.555], [3.003, 8.684, 11.64], [6.565, 5.791, 11.195], [1.364, 4.74, 11.914], [0.572, 8.267, 12.645], [6.079, 4.321, 13.352], [10.511, 3.34, 23.276], [3.461, 9.134, 17.754], [10.53, 7.575, 19.418], [10.51, 10.031, 21.751], [5.26, 8.912, 21.463], [6.928, 5.033, 19.607], [5.14, 6.397, 19.097], [5.259, 6.19, 21.264], [5.26, 3.661, 21.454], [7.008, 3.341, 23.273], [3.605, 2.253, 19.418], [8.76, 8.916, 21.458], [5.359, 1.005, 19.186], [7.01, 4.779, 21.744], [10.512, 6.147, 23.216], [10.508, 0.897, 23.228], [10.403, 2.329, 19.392], [1.759, 8.911, 21.459], [10.538, 5.075, 19.589], [1.729, 5.017, 17.591], [1.759, 7.438, 22.848], [3.498, 10.276, 19.58], [3.47, 3.673, 17.982], [8.761, 3.666, 21.462], [5.321, 2.426, 17.616], [3.439, 7.599, 19.198], [8.726, 5.071, 17.738], [6.796, 8.565, 17.307], [5.267, 0.94, 21.267], [8.76, 6.193, 21.261], [3.507, 8.587, 23.278], [7.171, -0.169, 19.564], [3.494, 5.044, 19.564], [1.747, 10.263, 17.752], [6.999, 3.792, 18.011], [1.76, 2.192, 22.852], [8.729, 6.518, 19.142], [5.259, 7.44, 22.85], [1.578, 7.759, 17.372], [9.561, 0.275, 17.337], [10.512, 4.777, 21.744], [3.51, 6.144, 23.22], [1.764, 6.188, 21.262], [10.508, 8.588, 23.275], [3.51, 10.025, 21.75], [10.552, 9.102, 18.018], [7.009, 6.147, 23.219], [7.01, 8.589, 23.276], [8.761, 0.945, 21.267], [1.787, 1.178, 19.198], [1.762, 3.659, 21.458], [7.216, 9.926, 15.954], [3.511, 3.338, 23.275], [3.511, 4.777, 21.745], [8.759, 7.443, 22.846], [5.261, 2.193, 22.849], [3.512, 0.896, 23.219], [8.74, 1.133, 19.124], [1.756, 0.938, 21.27], [6.851, 7.492, 19.109], [4.884, 7.616, 17.124], [7.01, 10.031, 21.752], [10.491, 3.756, 17.967], [10.452, 10.269, 19.662], [7.042, 2.363, 19.411], [8.76, 2.193, 22.853], [8.608, 2.56, 17.439], [1.761, 2.583, 17.787], [7.014, 0.898, 23.227], [10.578, 3.218, 15.898], [5.318, 9.953, 17.886], [1.71, 6.411, 19.099], [4.816, 2.056, 15.834], [9.535, 1.663, 16.003], [2.004, 6.21, 11.977], [3.604, 3.468, 15.881], [9.006, 8.594, 14.488], [2.053, 1.631, 12.265], [1.63, 7.365, 15.491], [5.278, 5.027, 17.534], [7.091, 6.894, 16.016], [3.793, 0.56, 16.077], [7.122, 9.804, 13.338], [10.543, 6.436, 15.223], [9.109, 7.872, 12.422], [8.746, 6.85, 15.202], [2.785, 8.885, 15.356], [4.248, 4.723, 10.828], [9.02, 0.78, 14.553], [8.381, 3.278, 13.502], [1.766, 4.24, 15.154], [4.96, 6.262, 15.485]]}, "run_times": ["melt and quench of 2 cells with the learned potential PET-MAD, 64 runs (164 atoms): 2,065 to 4,685 s each on 4 vCPUs (AMD EPYC, Intel Xeon).", "r²SCAN relaxation, 128 runs (164 atoms): 97 to 764 s each on 16 vCPUs (AMD EPYC, Intel Xeon).", "HSE06 single point, 4 runs (164 atoms): 404 to 773 s each on 16 vCPUs (AMD EPYC, Intel Xeon)."]}